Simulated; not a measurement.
{"formula": "BaSi7P10", "space_group": "P1", "property": "surface energy and band edges", "of": {"face": "(0 0 1)", "terminations": ["P, with Ba at 0.66 Å beneath it as cut", "P, with Si at 0.60 Å beneath it as cut"]}, "method": {"name": "r²SCAN on a slab", "program": "dft"}, "notes": ["The cut breaks 8.2 Ba–P (3.49 to 3.76 Å) and 4.1 Si–P (2.19 to 2.30 Å) bonds per nm², for the two new faces together.", "The slab's two sides differ, so its energy and stress are their means, and any pair of numbers is in the order of the terminations.", "The slab is bare and stoichiometric. A learned potential (PET-OMat) chose its cut."], "caution": "Some of these results are doubtful; see the notes after them.", "values": {"mean_surface_energy_J_per_m2": null, "ionisation_energy_eV": null, "electron_affinity_eV": null}, "structure": {"cell": {"a": 6.218, "b": 8.157, "c": 8.203, "alpha": 106.8, "beta": 98.75, "gamma": 105.32}, "sites": [["Ba", "1a", -0.002, 0.0011, 0.0004], ["Si", "1a", 0.0407, 0.825, 0.4482], ["Si", "1a", 0.2354, 0.586, 0.0878], ["Si", "1a", 0.4145, 0.2986, 0.7394], ["Si", "1a", 0.4861, 0.6427, 0.5236], ["Si", "1a", 0.5692, 0.0114, 0.3634], ["Si", "1a", 0.6651, 0.3833, 0.1722], ["Si", "1a", 0.9463, 0.4645, 0.6196], ["P", "1a", 0.1008, 0.3566, 0.8182], ["P", "1a", 0.2087, 0.7265, 0.6459], ["P", "1a", 0.2784, 0.092, 0.4575], ["P", "1a", 0.3527, 0.4327, 0.2535], ["P", "1a", 0.4493, 0.8453, 0.0837], ["P", "1a", 0.5436, 0.1678, 0.9136], ["P", "1a", 0.6659, 0.554, 0.7262], ["P", "1a", 0.7554, 0.9069, 0.5576], ["P", "1a", 0.8352, 0.255, 0.3486], ["P", "1a", 0.9178, 0.6393, 0.1659]], "relaxed_in": "r²SCAN", "starting_structure": "a calculated one from the Open Quantum Materials Database", "slab": {"atoms": 54, "thickness_A": 22.8, "surface_cell": {"a": 6.22, "b": 8.16, "gamma": 105.3}}}, "ground_state": {"method": "r²SCAN", "program": "dft", "energy_above_hull_meV_per_atom": 0, "magnetic_order": "none"}, "notes_on_the_results": {"notes": ["As cut, the slab has an electric field inside, from a polar cut or from charge that passes between its sides, and it wasn't relaxed. Another termination of this face needn't have one. Such a field tilts a slab's levels, and makes its energy depend on its thickness. So its figures are unreliable, and none is given as a value.", "The remaining notes are on the crystal's structure and ground state.", "At its size, the gap in r²SCAN is typically 20 to 40% too narrow, by our tests, and can be under half the real one."], "on_the_method": {"known_error": "None applies, since it gives no value."}}, "run_times": {"this_property": ["The learned potential PET-OMat, first guess at the structure, which DFT may not use (18 atoms): 11 s on 4 vCPUs (AMD EPYC).", "The learned potential PET-OMat, screening and relaxations of candidate slabs, 6 runs (at most 128 atoms): from 70 s (1 face) to 10 min (20 faces) on 16 vCPUs, summing to 18 min.", "r²SCAN single point, 51 runs: from 8 s (18 atoms, 54 k-points) to 6.8 min (108 atoms, 36 k-points, cell with vacuum) on 16 vCPUs (AMD EPYC), summing to 94 min.", "r²SCAN single point (18 atoms, 36 k-points): 25 s on 4 vCPUs (AMD EPYC).", "r²SCAN relaxation in a fixed cell, 8 runs (cell with vacuum): from 31 s (36 atoms, 6 k-points, 7 steps) to 3.6 min (108 atoms, 15 k-points, 7 steps) on 16 vCPUs (AMD EPYC), summing to 14 min.", "HSE06 single point with band energies (18 atoms, 45 k-points, bands at 5 k-points): 38 s on 32 vCPUs (AMD EPYC).", "r²SCAN single point with band energies, 2 runs: 8 s (18 atoms, 45 k-points, bands at 1 k-point) and 50 s (54 atoms, 15 k-points, bands at 17 k-points, cell with vacuum) on 16 vCPUs (AMD EPYC).", "r²SCAN single point with band energies (18 atoms, 36 k-points, bands at 1 k-point): 26 s on 4 vCPUs (AMD EPYC).", "HSE06 single point, 2 runs (6 k-points, cell with vacuum): 4.0 min (36 atoms) and 36 min (72 atoms) on 16 vCPUs (AMD EPYC).", "HSE06 single point (72 atoms, 8 k-points, cell with vacuum): 43 min on 32 vCPUs (AMD EPYC).", "Together these used 68 vCPU-hours.", "These runs were for 11 cuts of its faces together."]}}